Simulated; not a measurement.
{"material": "amorphous Ge₀.₇Hf₀.₃O₂ on monolayer MoTe₂", "family": "amorphous insulators on monolayer channels", "design": {"channel": "MoTe2", "host": "Ge", "guest": "Hf", "share": 0.3, "nitrogen": 0}, "what": "one periodic stack of amorphous Ge₀.₇Hf₀.₃O₂ and monolayer MoTe₂, with two interfaces", "formula": "Hf15Mo12Ge35H8O104Te24", "method": "A stack is periodic, with one perfect trigonal prismatic sheet of 12 formula units between the two faces of a film of the insulator. The film was melted and quenched alone by the learned potential PET-MAD, with every mass set to 25 u, and four hydrogens on each face, which extra anions balance (two H₂O in an oxide). Restraints kept it within 21 Å, the anions apart, and each hydrogen on an anion near its face. That potential, with D3's dispersion, laid the sheet on the film and set the stack's height. Then r²SCAN+rVV10 relaxed its atoms for up to about eight steps at Γ, and r²SCAN at one other k-point lined up the sheet and the film's middle by the potentials at their atoms. The insulator's edges are medians over 6 cells of the glass alone, which PET-MAD quenched and r²SCAN relaxed. They are from PBE0 with 1/ε∞ of exact exchange, in one snapshot of PET-MAD's zero-point and 300 K vibrations. The sheet is cut from the 2H crystal, as r²SCAN+rVV10 relaxes that. Its edges are the free sheet's in HSE06, each moved as spin–orbit coupling moves r²SCAN's. The code is our DFT code, but for the crystal, the spin–orbit shifts and the glass's ε∞, which are VASP's.", "check_against_measurements": {"summary": "This method failed its check, against 20 barriers for holes by photoemission on MoS₂ and WS₂ of one or more layers. A change of insulator was 1.31 eV off (root mean square), where 0.5 was allowed and predicting no change gives 1.28. The values were 1.0 eV off, and the worst, one each of TiO₂ and ZnO, 2.5 eV. Three changes of channel on silica were 0.95 eV off, against 0.57. Six conduction edges by internal photoemission were from 0.4 eV too low to 1.4 eV too high. These figures are from before hydrogen was tethered to the anions in the melt. The channel's gap, which the barrier for electrons subtracts, is unchecked, as are the density, the permittivity and the bonds.", "properties": {}}, "caveats": ["The barriers rest on the dipoles of the film's faces, which the potential and the assumed amount of hydrogen set, and the standard errors leave that out. The potential feels no long-range field, and nothing keeps a film unpolarised. So a stack's barriers are for the film's middle, between faces whose own can differ by 2 eV. An insulator that is grown on a sheet may meet it quite differently, and its screening of the sheet's gap isn't included.", "A stack has a gap if r²SCAN gives it over 0.3 eV at its one k-point. The others are averaged in, and the mean is unsound if they are the majority.", "By our own rule, a cell is partly crystallised if its cations' strongest Bragg peak is over half a perfect crystal's. Glassy ones have 0.15 to 0.4 of it, and some lie between.", "The hybrid's gaps of these glasses can miss those of real films by about 2 eV either way. Silica's is 9.9 eV against a measured 8.9 (Afanas'ev and Stesmans, 2000).", "The quick quench leaves defects in some films, such as molecules of water, or silicon with under four anions."], "this_stack": {"electron_barrier_ev": 0.391, "hole_barrier_ev": 4.822, "r2scan_gap_at_one_k_point_ev": 0.636}, "mean_of_all_stacks": {"electron_barrier_ev": 0.356, "hole_barrier_ev": 4.856, "percent_with_a_gap": 93.75}, "partly_crystallised": false, "strongest_bragg_peak_of_the_cations": 0.21, "closest_pair_across_without_hydrogen": {"atoms": "Te–O", "angstrom": 3.06}, "hydrogens_on_no_anion": 0, "oxygens_with_two_or_more_hydrogens": 1, "quench_ps": 15.0, "structure_from_learned_potential": {"lattice_angstrom": [[12.271, 0.0, 0.0], [-6.135, 10.627, 0.0], [0.0, 0.0, 27.165]], "sites_fractional": [["Mo", 0.1795, 0.6495, 0.0635], ["Te", 0.8499, 0.3175, 0.9988], ["Te", 0.848, 0.3177, 0.1302], ["Mo", 0.3468, 0.9827, 0.0646], ["Te", 0.0135, 0.6505, 0.9971], ["Te", 0.014, 0.6512, 0.13], ["Mo", 0.1802, 0.1506, 0.064], ["Te", 0.8484, 0.8185, 0.9966], ["Te", 0.8467, 0.8178, 0.1295], ["Mo", 0.3467, 0.4835, 0.063], ["Te", 0.0145, 0.1509, 0.9973], ["Te", 0.013, 0.1497, 0.1302], ["Mo", 0.5142, 0.8172, 0.0631], ["Te", 0.1795, 0.4831, 0.997], ["Te", 0.181, 0.4839, 0.1296], ["Mo", 0.513, 0.3172, 0.064], ["Te", 0.1813, 0.9836, 0.9985], ["Te", 0.1799, 0.9838, 0.1302], ["Mo", 0.6819, 0.6514, 0.0626], ["Te", 0.3467, 0.3161, 0.9972], ["Te", 0.3464, 0.3178, 0.13], ["Mo", 0.8472, 0.9842, 0.0631], ["Te", 0.5139, 0.6503, 0.9966], ["Te", 0.5154, 0.6504, 0.1282], ["Mo", 0.6809, 0.1513, 0.0641], ["Te", 0.3465, 0.8159, 0.998], ["Te", 0.3466, 0.8144, 0.1295], ["Mo", 0.8478, 0.4843, 0.0639], ["Te", 0.5124, 0.1488, 0.999], ["Te", 0.5137, 0.1514, 0.1303], ["Mo", 0.0134, 0.8173, 0.0638], ["Te", 0.6805, 0.4823, 0.9973], ["Te", 0.6806, 0.4852, 0.1295], ["Mo", 0.0151, 0.3171, 0.0642], ["Te", 0.6808, 0.9858, 0.9969], ["Te", 0.6802, 0.9838, 0.129], ["O", 0.4235, 0.9662, 0.4352], ["Ge", 0.2938, 0.0018, 0.67], ["O", 0.8386, 0.1784, 0.3505], ["O", 0.4177, 0.6887, 0.6854], ["Hf", 0.2048, 0.6307, 0.8017], ["Ge", 0.4993, 0.688, 0.2631], ["O", 0.9673, 0.0552, 0.8404], ["O", 0.4775, 0.6562, 0.4557], ["O", 0.8271, 0.9305, 0.5965], ["O", 0.4756, 0.9611, 0.2315], ["O", 0.5835, 0.0881, 0.5713], ["Ge", 0.564, 0.7252, 0.7105], ["O", 0.3369, 0.1452, 0.3527], ["O", 0.5962, 0.8375, 0.4017], ["O", 0.1595, 0.2488, 0.3661], ["Ge", 0.4556, 0.6668, 0.3839], ["O", 0.689, 0.2792, 0.9108], ["O", 0.8202, 0.8157, 0.7711], ["O", 0.0601, 0.5333, 0.4008], ["O", 0.6084, 0.6887, 0.8358], ["O", 0.2419, 0.4421, 0.4811], ["O", 0.0664, 0.332, 0.5694], ["Hf", 0.2104, 0.5778, 0.4453], ["Hf", 0.9007, 0.4739, 0.4563], ["O", 0.8345, 0.9534, 0.3115], ["Ge", 0.6773, 0.4961, 0.5234], ["O", 0.2579, 0.1168, 0.6853], ["O", 0.4362, 0.2129, 0.8815], ["O", 0.6086, 0.2025, 0.3546], ["Ge", 0.0144, 0.818, 0.6369], ["Ge", 0.3779, 0.9502, 0.7693], ["O", 0.7704, 0.4567, 0.7304], ["O", 0.3619, 0.6176, 0.2276], ["O", 0.0176, 0.2017, 0.2773], ["O", 0.0582, 0.2851, 0.7899], ["O", 0.8711, 0.4138, 0.3257], ["Ge", 0.2198, 0.3997, 0.342], ["Hf", 0.4683, 0.9063, 0.3757], ["O", 0.0228, 0.8967, 0.3355], ["Hf", 0.3556, 0.2962, 0.5699], ["Ge", 0.0899, 0.3372, 0.5066], ["O", 0.0488, 0.0151, 0.2356], ["Ge", 0.2654, 0.8691, 0.4548], ["O", 0.6073, 0.8462, 0.7543], ["Ge", 0.809, 0.5115, 0.7901], ["O", 0.415, 0.8223, 0.595], ["O", 0.6817, 0.7631, 0.6669], ["Ge", 0.2574, 0.1954, 0.3928], ["O", 0.7559, 0.762, 0.4613], ["O", 0.8396, 0.0289, 0.7], ["Ge", 0.1846, 0.4081, 0.6155], ["O", 0.9265, 0.6658, 0.7906], ["Ge", 0.9269, 0.1705, 0.8195], ["O", 0.1753, 0.835, 0.4011], ["Ge", 0.6306, 0.8004, 0.4612], ["O", 0.2147, 0.9267, 0.2601], ["O", 0.8634, 0.4462, 0.8347], ["O", 0.9852, 0.9629, 0.506], ["O", 0.6273, 0.5159, 0.459], ["O", 0.2521, 0.3162, 0.6202], ["O", 0.6245, 0.9693, 0.6585], ["O", 0.3782, 0.3122, 0.4258], ["O", 0.2927, 0.5374, 0.7991], ["Ge", 0.8644, 0.1079, 0.2989], ["O", 0.7923, 0.2385, 0.7182], ["O", 0.8069, 0.4759, 0.5132], ["Hf", 0.1676, 0.0076, 0.5495], ["O", 0.4383, 0.4517, 0.529], ["Ge", 0.5049, 0.4923, 0.3194], ["Hf", 0.4247, 0.4675, 0.4609], ["O", 0.2295, 0.7226, 0.481], ["O", 0.3223, 0.8165, 0.8059], ["O", 0.3545, 0.9456, 0.8997], ["O", 0.7624, 0.0922, 0.2491], ["O", 0.8667, 0.2332, 0.8638], ["Ge", 0.4919, 0.2272, 0.3283], ["O", 0.5672, 0.3483, 0.5472], ["Ge", 0.525, 0.9722, 0.6156], ["O", 0.1971, 0.1784, 0.5327], ["O", 0.4457, 0.0508, 0.6475], ["O", 0.4296, 0.414, 0.8142], ["O", 0.2203, 0.9386, 0.4987], ["O", 0.0759, 0.6617, 0.3113], ["Hf", 0.4942, 0.2779, 0.8087], ["O", 0.6379, 0.2448, 0.8128], ["O", 0.7241, 0.6402, 0.5511], ["O", 0.2992, 0.5586, 0.5932], ["O", 0.2342, 0.2053, 0.8122], ["O", 0.5966, 0.982, 0.3229], ["O", 0.352, 0.1269, 0.5732], ["Ge", 0.6093, 0.9683, 0.2604], ["O", 0.7957, 0.3187, 0.4223], ["O", 0.5292, 0.5681, 0.3778], ["Ge", 0.0327, 0.5168, 0.3364], ["O", 0.0103, 0.2019, 0.4703], ["O", 0.1665, 0.0125, 0.8776], ["O", 0.9979, 0.7194, 0.6845], ["Ge", 0.8158, 0.914, 0.6596], ["Ge", 0.0156, 0.0637, 0.456], ["O", 0.1515, 0.0741, 0.4294], ["O", 0.7211, 0.9075, 0.8837], ["Ge", 0.3379, 0.6875, 0.6316], ["Ge", 0.3763, 0.2766, 0.6923], ["Hf", 0.8199, 0.8285, 0.5409], ["O", 0.6865, 0.3083, 0.6417], ["O", 0.3665, 0.0659, 0.8064], ["Hf", 0.2477, 0.3626, 0.7821], ["O", 0.9007, 0.9856, 0.41], ["Ge", 0.3259, 0.0564, 0.8712], ["O", 0.4535, 0.7132, 0.3216], ["O", 0.195, 0.6768, 0.6493], ["Ge", 0.0843, 0.5426, 0.6821], ["O", 0.0939, 0.5733, 0.7446], ["O", 0.8742, 0.6076, 0.424], ["O", 0.563, 0.3909, 0.325], ["O", 0.1793, 0.9235, 0.6228], ["Ge", 0.7568, 0.6452, 0.4225], ["Hf", 0.6964, 0.0543, 0.7246], ["O", 0.6558, 0.4817, 0.8106], ["O", 0.9352, 0.4688, 0.6567], ["Hf", 0.7258, 0.8689, 0.8124], ["O", 0.7776, 0.7288, 0.3666], ["Ge", 0.7619, 0.2894, 0.8538], ["O", 0.113, 0.5872, 0.8631], ["O", 0.6815, 0.875, 0.5159], ["O", 0.2683, 0.9031, 0.7201], ["O", 0.3516, 0.9212, 0.327], ["O", 0.3479, 0.7261, 0.3982], ["O", 0.5755, 0.5994, 0.2714], ["Ge", 0.5625, 0.5592, 0.7999], ["Ge", 0.8885, 0.8927, 0.3584], ["O", 0.7823, 0.0592, 0.7929], ["O", 0.949, 0.8927, 0.6747], ["O", 0.9824, 0.8302, 0.5752], ["Hf", 0.5453, 0.2175, 0.5984], ["O", 0.1314, 0.4285, 0.672], ["Ge", 0.7965, 0.3645, 0.688], ["Ge", 0.3756, 0.9941, 0.267], ["O", 0.4743, 0.2716, 0.7377], ["O", 0.5482, 0.5879, 0.7379], ["Ge", 0.1097, 0.0574, 0.8256], ["O", 0.4594, 0.3136, 0.6365], ["O", 0.1288, 0.4558, 0.3144], ["O", 0.2999, 0.5062, 0.3924], ["O", 0.304, 0.3554, 0.7162], ["O", 0.6061, 0.8318, 0.2377], ["O", 0.3438, 0.4205, 0.3033], ["Hf", 0.9617, 0.8056, 0.7459], ["O", 0.4622, 0.1599, 0.2696], ["Hf", 0.147, 0.8399, 0.3306], ["O", 0.091, 0.9523, 0.7795], ["O", 0.5286, 0.0224, 0.749], ["O", 0.0419, 0.4484, 0.4863], ["Ge", 0.7747, 0.2756, 0.3607], ["H", 0.0442, 0.1464, 0.2616], ["H", 0.9806, 0.9531, 0.2554], ["H", 0.1169, 0.9977, 0.242], ["H", 0.2904, 0.5612, 0.2476], ["H", 0.6014, 0.2546, 0.9037], ["H", 0.6668, 0.8331, 0.9023], ["H", 0.0217, 0.5405, 0.8629], ["H", 0.3368, 0.8794, 0.8759]]}, "structure_after_r2scan": {"lattice_angstrom": [[12.271, 0.0, 0.0], [-6.135, 10.627, 0.0], [0.0, 0.0, 27.165]], "sites_fractional": [["Mo", 0.1851, 0.6413, 0.0667], ["Te", 0.8565, 0.3105, 0.0004], ["Te", 0.8541, 0.3104, 0.1335], ["Mo", 0.3533, 0.974, 0.067], ["Te", 0.0197, 0.6429, 0.0002], ["Te", 0.0192, 0.6423, 0.1331], ["Mo", 0.1869, 0.1442, 0.0671], ["Te", 0.8543, 0.8103, 0.0001], ["Te", 0.854, 0.8101, 0.1333], ["Mo", 0.3539, 0.4754, 0.067], ["Te", 0.0201, 0.1425, 0.0002], ["Te", 0.0193, 0.1431, 0.1331], ["Mo", 0.5182, 0.808, 0.0673], ["Te", 0.1865, 0.475, 0.0006], ["Te", 0.1855, 0.4744, 0.1326], ["Mo", 0.5182, 0.3103, 0.0667], ["Te", 0.1875, 0.9767, 0.0014], ["Te", 0.1875, 0.9763, 0.1326], ["Mo", 0.6888, 0.644, 0.0666], ["Te", 0.3524, 0.3096, 0.0001], ["Te", 0.353, 0.3096, 0.1338], ["Mo", 0.8543, 0.9762, 0.0668], ["Te", 0.5207, 0.6429, 0.0007], ["Te", 0.5224, 0.6426, 0.1324], ["Mo", 0.6882, 0.1465, 0.0665], ["Te", 0.3523, 0.8067, 0.0009], ["Te", 0.3503, 0.8063, 0.1329], ["Mo", 0.8538, 0.4756, 0.0666], ["Te", 0.5182, 0.142, 0.0015], ["Te", 0.5198, 0.1442, 0.1324], ["Mo", 0.0194, 0.8091, 0.0669], ["Te", 0.6866, 0.4762, 0.0004], ["Te", 0.687, 0.4761, 0.1327], ["Mo", 0.0193, 0.3082, 0.0669], ["Te", 0.6858, 0.9767, 0.0015], ["Te", 0.6862, 0.9782, 0.1317], ["O", 0.4221, 0.9656, 0.4342], ["Ge", 0.2916, 0.0034, 0.6681], ["O", 0.8374, 0.185, 0.3532], ["O", 0.4184, 0.6867, 0.6825], ["Hf", 0.2022, 0.6286, 0.8004], ["Ge", 0.4954, 0.6945, 0.2632], ["O", 0.9689, 0.0536, 0.8372], ["O", 0.4776, 0.6579, 0.4556], ["O", 0.8296, 0.9331, 0.5949], ["O", 0.4709, 0.9582, 0.2328], ["O", 0.5807, 0.0883, 0.569], ["Ge", 0.5647, 0.7243, 0.7081], ["O", 0.3326, 0.1458, 0.3529], ["O", 0.5949, 0.8389, 0.4019], ["O", 0.1557, 0.2501, 0.3694], ["Ge", 0.4521, 0.6678, 0.3842], ["O", 0.6965, 0.2833, 0.9097], ["O", 0.8214, 0.8192, 0.7664], ["O", 0.0572, 0.538, 0.4023], ["O", 0.613, 0.6886, 0.8323], ["O", 0.2399, 0.4426, 0.4818], ["O", 0.0627, 0.3318, 0.5696], ["Hf", 0.2084, 0.5797, 0.4457], ["Hf", 0.9, 0.4779, 0.4577], ["O", 0.8262, 0.9565, 0.3136], ["Ge", 0.6712, 0.4967, 0.5222], ["O", 0.2552, 0.1192, 0.6811], ["O", 0.4363, 0.2116, 0.8791], ["O", 0.6049, 0.2099, 0.3585], ["Ge", 0.0125, 0.8147, 0.6348], ["Ge", 0.3772, 0.9498, 0.7673], ["O", 0.7706, 0.4591, 0.7274], ["O", 0.3536, 0.6295, 0.2314], ["O", 0.0194, 0.2053, 0.2833], ["O", 0.0592, 0.2834, 0.7876], ["O", 0.864, 0.4186, 0.329], ["Ge", 0.2101, 0.3974, 0.3424], ["Hf", 0.4665, 0.9056, 0.3743], ["O", 0.0181, 0.8982, 0.3383], ["Hf", 0.3545, 0.299, 0.5688], ["Ge", 0.0874, 0.338, 0.507], ["O", 0.0665, 0.0394, 0.2395], ["Ge", 0.2651, 0.8711, 0.4543], ["O", 0.6078, 0.8468, 0.7509], ["Ge", 0.8088, 0.5089, 0.788], ["O", 0.4105, 0.8241, 0.5937], ["O", 0.682, 0.7644, 0.6639], ["Ge", 0.2542, 0.1954, 0.3935], ["O", 0.7549, 0.7632, 0.4611], ["O", 0.8413, 0.034, 0.6959], ["Ge", 0.1816, 0.4108, 0.6152], ["O", 0.9225, 0.6651, 0.7887], ["Ge", 0.9275, 0.1686, 0.8173], ["O", 0.1726, 0.837, 0.4016], ["Ge", 0.6301, 0.8031, 0.4608], ["O", 0.2106, 0.9312, 0.2626], ["O", 0.8658, 0.4439, 0.831], ["O", 0.9836, 0.9647, 0.5057], ["O", 0.6246, 0.5168, 0.4574], ["O", 0.2537, 0.3231, 0.6185], ["O", 0.623, 0.9704, 0.6559], ["O", 0.3752, 0.3112, 0.4269], ["O", 0.2911, 0.5366, 0.7965], ["Ge", 0.8632, 0.1134, 0.3015], ["O", 0.7898, 0.2392, 0.7146], ["O", 0.8031, 0.4796, 0.5135], ["Hf", 0.1659, 0.01, 0.5486], ["O", 0.441, 0.4548, 0.5276], ["Ge", 0.4949, 0.491, 0.3184], ["Hf", 0.4213, 0.4688, 0.4597], ["O", 0.2256, 0.724, 0.481], ["O", 0.3199, 0.8118, 0.8004], ["O", 0.3607, 0.9495, 0.9008], ["O", 0.7647, 0.1015, 0.2513], ["O", 0.8677, 0.2318, 0.8606], ["Ge", 0.4881, 0.228, 0.3287], ["O", 0.5628, 0.3466, 0.5445], ["Ge", 0.5227, 0.9736, 0.6138], ["O", 0.1951, 0.1819, 0.5318], ["O", 0.4436, 0.0525, 0.6453], ["O", 0.43, 0.4137, 0.8117], ["O", 0.2201, 0.9408, 0.4986], ["O", 0.0708, 0.6637, 0.3127], ["Hf", 0.4931, 0.2755, 0.8078], ["O", 0.6384, 0.2446, 0.8109], ["O", 0.7183, 0.6403, 0.5503], ["O", 0.2924, 0.5606, 0.591], ["O", 0.2371, 0.2044, 0.8093], ["O", 0.595, 0.9927, 0.3231], ["O", 0.3486, 0.1284, 0.5717], ["Ge", 0.6107, 0.9765, 0.2602], ["O", 0.7932, 0.3221, 0.425], ["O", 0.5212, 0.5658, 0.3774], ["Ge", 0.0263, 0.5192, 0.3379], ["O", 0.0072, 0.2031, 0.4705], ["O", 0.1662, 0.0087, 0.8751], ["O", 0.9974, 0.7161, 0.682], ["Ge", 0.8169, 0.915, 0.6581], ["Ge", 0.0127, 0.0658, 0.4558], ["O", 0.1486, 0.074, 0.4303], ["O", 0.7154, 0.922, 0.8763], ["Ge", 0.3358, 0.689, 0.6303], ["Ge", 0.3765, 0.2766, 0.6913], ["Hf", 0.8188, 0.8287, 0.5402], ["O", 0.6874, 0.3119, 0.638], ["O", 0.3661, 0.0626, 0.8055], ["Hf", 0.2487, 0.3625, 0.7805], ["O", 0.8961, 0.9873, 0.4108], ["Ge", 0.3264, 0.0541, 0.871], ["O", 0.4563, 0.7241, 0.3233], ["O", 0.1954, 0.6809, 0.6498], ["Ge", 0.0818, 0.5464, 0.6816], ["O", 0.0867, 0.5712, 0.7442], ["O", 0.8726, 0.61, 0.4237], ["O", 0.5544, 0.3908, 0.3238], ["O", 0.1767, 0.9239, 0.6208], ["Ge", 0.7546, 0.6468, 0.4218], ["Hf", 0.696, 0.0554, 0.7223], ["O", 0.6555, 0.4789, 0.8078], ["O", 0.935, 0.4693, 0.6539], ["Hf", 0.7245, 0.8683, 0.8098], ["O", 0.7711, 0.7305, 0.3666], ["Ge", 0.7626, 0.2886, 0.8521], ["O", 0.1207, 0.5988, 0.8637], ["O", 0.6811, 0.8771, 0.5156], ["O", 0.2666, 0.9057, 0.718], ["O", 0.3459, 0.9177, 0.3276], ["O", 0.3442, 0.7257, 0.3995], ["O", 0.5658, 0.6006, 0.2718], ["Ge", 0.5642, 0.5577, 0.7972], ["Ge", 0.8827, 0.8949, 0.3585], ["O", 0.7853, 0.0602, 0.7882], ["O", 0.9487, 0.8908, 0.6723], ["O", 0.9801, 0.8263, 0.5729], ["Hf", 0.5441, 0.2187, 0.5963], ["O", 0.1317, 0.4333, 0.6719], ["Ge", 0.7956, 0.3664, 0.6852], ["Ge", 0.3713, 0.9923, 0.2674], ["O", 0.4716, 0.2654, 0.7359], ["O", 0.55, 0.5873, 0.735], ["Ge", 0.1123, 0.0569, 0.8236], ["O", 0.4586, 0.3141, 0.6349], ["O", 0.116, 0.4514, 0.3172], ["O", 0.2945, 0.5061, 0.3926], ["O", 0.3054, 0.357, 0.7142], ["O", 0.6082, 0.8386, 0.2406], ["O", 0.3331, 0.4191, 0.3031], ["Hf", 0.9618, 0.8052, 0.7441], ["O", 0.462, 0.1578, 0.2712], ["Hf", 0.1418, 0.8415, 0.3313], ["O", 0.0919, 0.9512, 0.7772], ["O", 0.527, 0.0221, 0.7455], ["O", 0.0396, 0.4489, 0.4869], ["Ge", 0.7702, 0.2789, 0.3632], ["H", 0.0463, 0.1498, 0.2671], ["H", 0.9859, 0.9633, 0.237], ["H", 0.126, 0.0106, 0.247], ["H", 0.3059, 0.5387, 0.2335], ["H", 0.6075, 0.2559, 0.9049], ["H", 0.6955, 0.8934, 0.9098], ["H", 0.0307, 0.5533, 0.8683], ["H", 0.3085, 0.8644, 0.8887]]}, "definitions": "The barrier for holes is the channel's valence edge less the insulator's, and that for electrons is the insulator's conduction edge less the channel's. By our own rule, the glass's valence edge passes over one filled level for every 20 anions, which in oxides usually puts it 0.2 to 0.7 eV under the highest, and with nitrogen can put it further. Its conduction edge passes over up to as many empty levels that are spread over fewer than ten atoms.", "run_times": ["r²SCAN and HSE06 on the channel in our DFT code, 2 runs (3 to 12 atoms): 17 to 235 s each on 16 vCPUs (AMD EPYC, Intel Xeon).", "melt, quench and vibrations of the glass with PET-MAD, 6 runs (111 atoms): 2,242 to 2,909 s each on 4 vCPUs (AMD EPYC).", "r²SCAN relaxation of the glass in our DFT code, 6 runs (111 atoms): 162 to 898 s each on 16 vCPUs (AMD EPYC).", "levels of the glass in our DFT code, once with HSE06 and twice with dielectric-dependent PBE0, 6 runs (111 atoms): 508 to 974 s each on 16 vCPUs (AMD EPYC).", "melt and quench of the film with PET-MAD, 16 runs (162 atoms): 1,627 to 1,963 s each on 4 vCPUs (AMD EPYC, Intel Xeon).", "relaxation of the sheet on the film with PET-MAD and D3, 16 runs (198 atoms): 439 to 811 s each on 4 vCPUs (AMD EPYC, Intel Xeon).", "r²SCAN+rVV10 relaxation of the stack in our DFT code, 16 runs (198 atoms): 137 to 409 s each on 16 vCPUs (AMD EPYC)."]}